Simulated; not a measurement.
{"formula": "Rb2Te2", "space_group": "Pbam", "property": "large polarons", "method": {"name": "r²SCAN+rVV10, by Fröhlich's model and Feynman's solution of it, from the band masses, the Born charges and the vibrations at Γ, with the response to a field in r²SCAN", "program": "dft", "known_error": "In our tests on six simple semiconductors and halides, the electrons' coupling lay within 20% of the value that follows from measurements in five (listed by Devreese, arXiv:cond-mat/0004497) and was half of it in CuCl (whose measured phonon we took from memory), and holes, edges of d or f bands and compounds of Pb, Bi or Po weren't tested."}, "notes": ["Spin–orbit coupling is left out. Where an edge is made of the levels of Te, other than s levels, it can change that carrier's mass severalfold, and the other values change with the mass.", "Masses are in electron masses, at the polar phonons' energy from each band edge, and α is the Fröhlich coupling. The model leaves out short-range forces, which can trap a carrier whatever its α.", "Here k is in the reciprocal vectors of the cell that is given.", "The remaining notes are on the crystal's structure and ground state.", "Without spin–orbit coupling, a narrow gap in r²SCAN+rVV10 of a compound of Sb, Te, Hg or Tl can be too wide as well as too narrow."], "caution": "Some of these results are doubtful; see the notes after them.", "values": {"electron_frohlich_coupling": null, "electron_polaron_binding_meV": null, "electron_polaron_mass_m_e": null, "hole_frohlich_coupling": null, "hole_polaron_binding_meV": null, "hole_polaron_mass_m_e": null, "mean_longitudinal_polar_phonon_meV": null}, "structure": {"cell": {"a": 5.774, "b": 11.036, "c": 4.845}, "sites": [["Rb", "4g", 0.1679, 0.1344, 0], ["Te", "4h", 0.1432, 0.3959, 0.5]], "relaxed_in": "r²SCAN+rVV10", "starting_structure": "a calculated one from the Materials Project"}, "ground_state": {"method": "r²SCAN+rVV10", "program": "dft", "energy_above_hull_meV_per_atom": 0, "magnetic_order": "none"}, "notes_on_the_results": {"notes": ["A polar vibration is so soft that the coupling depends on small errors in the forces. The lowest polar one lies at 26 cm⁻¹, and its kinetic energy is 76% Te and 24% Rb. Adding (2.5 meV)² to the square of each vibration's energy changes the coupling by more than our limit of 8%.", "ε∞ is 5.56 and ε₀ is 9.22, and 1/ε∞ − 1/ε₀, as a mean over directions, is 0.0718. The longitudinal polar modes that screen most lie between 4 and 14 meV. One mean stands for them only roughly. Of all this, only ε∞ counts as a value.", "Electrons, at a point near k = (0.2, 0, 0): the conductivity mass is 0.85, and α uses ⟨√m⟩² = 0.97. Summed over the polar modes, α is 2.64, and with a mean phonon of 11 meV the length √(ħ/2mω) is 19.2 Å. The polaron is bound by 29.0 meV, and its mass is 1.6. With the band's anisotropy, the coupling is taken to add to the polaron's mass as α = 3.00 would in a round band. By direction and band, the masses run from about 0.43 to 1.7 or more, so one mass stands for them only roughly. At 0.33 Å⁻¹ from this edge the band is still within 0.05 eV of it, where even the heaviest fitted mass would put it 0.25 eV away. So the band is flatter along that way than the model takes it to be, or has another valley there, and these carriers' values are rough. None of these numbers for the electrons counts as a value, since they rest on that soft vibration.", "Holes, at Γ: the conductivity mass is 0.61, and α uses ⟨√m⟩² = 0.69. Summed over the polar modes, α is 2.16, and with a mean phonon of 10 meV the length √(ħ/2mω) is 23.0 Å. The polaron is bound by 23.3 meV, and its mass is 1.0. With the band's anisotropy, the coupling is taken to add to the polaron's mass as α = 2.58 would in a round band. By direction and band, the masses run from about 0.31 to 1.3 or more, so one mass stands for them only roughly. None of these numbers for the holes counts as a value, since they rest on that soft vibration.", "With so narrow a calculated gap, ε∞ and a light band's mass can be far off, and the polarons' values with them.", "The remaining notes are on the crystal's structure and ground state.", "Only estimates put some other structures of this formula higher, so one may still be lower. They rest on stored DFT results in the DFT code's r²SCAN, shifted by a fit to the scale of the DFT code's r²SCAN+rVV10. Only the shift depends on structures that a learned potential relaxed."]}, "run_times": {"this_property": ["r²SCAN+rVV10 finite-difference Γ-point phonons with their ground state (8 atoms, 80 k-points): 37 s on 16 vCPUs (AMD EPYC).", "r²SCAN DFPT permittivity and Born charges with their ground state (8 atoms, 80 k-points, further k-points of its own for the field's response): 47 s on 16 vCPUs (AMD EPYC).", "r²SCAN+rVV10 single point with band energies (8 atoms, 36 k-points, bands at 99 k-points): 10 s on 16 vCPUs (AMD EPYC).", "r²SCAN+rVV10 single point with band energies, 3 runs (8 atoms, 36 k-points): from 7 s (bands at 1 k-point) to 17 s (bands at 56 k-points) on 4 vCPUs (AMD EPYC), summing to 33 s.", "Together these used 27 vCPU-minutes."]}}